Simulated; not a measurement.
{"series": "The coherent twin boundary on (1 1 1) in fcc Cu, by normal strain", "what_changes": "the normal strain", "about": "These values are gathered from the members' own records, and the series may have further members that aren't given here. A pair of members is compared in the methods that have both. The methods disagree on it if two put it in opposite orders, each by more than any stated margin, and it's otherwise too close to tell if one is within that margin. Signs are counted likewise. A percentage is null where the mean size is within the margin. Agreement between methods doesn't show that they're right.", "quantities": [{"quantity": "the fault's energy, in mJ/m²", "methods_and_checks": [{"for": ["−3% of normal strain", "+3% of normal strain"], "about": "r²SCAN relaxed a member in the DFT code, with plane waves and PAW, and any other functional is a single point on that structure, scaled to its own volume but for HSE06 and TASK. The strain lies along the normal, with the plane's lattice held. Every functional's energy is at r²SCAN's constant normal stress, and counts the work done against that, which is most of the strain's effect, so their agreement on it says little. Against measured intrinsic faults in eight fcc metals, three of them from compilations, the median error was 7% (11 mJ/m²) in r²SCAN, 9% in PBEsol and 21% in RPBE. Other stackings weren't checked, nor any hcp metal but Co. The effect of strain or of carriers hasn't been checked against measurements."}, {"for": ["none"], "about": "r²SCAN relaxed a member in the DFT code, with plane waves and PAW, and any other functional is a single point on that structure, scaled to its own volume but for HSE06 and TASK. Against measured intrinsic faults in eight fcc metals, three of them from compilations, the median error was 7% (11 mJ/m²) in r²SCAN, 9% in PBEsol and 21% in RPBE. Other stackings weren't checked, nor any hcp metal but Co."}], "members": [{"member": "−3% of normal strain", "r2SCAN": 30.6, "PBEsol": 28.8, "RPBE": 26.0, "LDA": 30.6}, {"member": "none", "r2SCAN": 24.3, "PBEsol": 22.5, "RPBE": 19.8, "LDA": 23.8}, {"member": "+3% of normal strain", "r2SCAN": 20.0, "PBEsol": 18.3, "RPBE": 15.5, "LDA": 19.3}], "agreement": {"margin": 2.0, "all methods": {"on_each_member's_sign": {"agree": 3, "disagree": 0}, "on_each_pair's_order": {"agree": 3, "disagree": 0}}, "PBEsol against r2SCAN": {"on_each_member's_sign": {"agree": 3, "disagree": 0}, "on_each_pair's_order": {"agree": 3, "disagree": 0}, "mean_difference": -1.77, "mean_absolute_difference_as_percent_of_the_mean_size": 7.1, "mean_absolute_difference_in_changes_between_members_as_percent_of_their_mean_size": 0.9}, "RPBE against r2SCAN": {"on_each_member's_sign": {"agree": 3, "disagree": 0}, "on_each_pair's_order": {"agree": 3, "disagree": 0}, "mean_difference": -4.53, "mean_absolute_difference_as_percent_of_the_mean_size": 18.2, "mean_absolute_difference_in_changes_between_members_as_percent_of_their_mean_size": 0.9}, "LDA against r2SCAN": {"on_each_member's_sign": {"agree": 3, "disagree": 0}, "on_each_pair's_order": {"agree": 3, "disagree": 0}, "mean_difference": -0.4, "mean_absolute_difference_as_percent_of_the_mean_size": 1.6, "mean_absolute_difference_in_changes_between_members_as_percent_of_their_mean_size": 6.6}}}]}